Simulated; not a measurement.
{"material": "amorphous SiO₂/largely crystalline HfO₂ with an oxide layer of 75% Sn and 25% Tm", "family": "dipole layers between amorphous silica and largely crystalline hafnia", "design": {"dopant": "Sn", "codopant": "Tm", "share": 25}, "added_cations_1e14_per_cm2": {"Sn": 5.44, "Tm": 1.81}, "method": "Learned potentials made this structure. NEP89 quenched the two films, and PET-MAD relaxed them, and then, with every mass set to 25 u, melted the middle of the stack at 5000 K, held it at 3200 K for 4.5 ps, cooled it to 1400 K in 9 ps and then to 100 K, and relaxed it. r²SCAN in our DFT code at 500 eV (PAW, Γ point, dipole correction) then relaxed it for up to 12 steps, towards 0.12 eV/Å. Atoms tagged 0 stayed where the potentials put them, and those tagged 2 moved as one body. The undoped stacks' and crystalline oxides' values were calculated beforehand in our DFT code, with the same PAW files. A threshold shift is the vacuum step of a blank, which is the same stack with a layer of HfO₂, less this stack's. The learned potential is poor for open 4f shells, so it melted Lu in place of Tm, and only the DFT relaxation tells the two apart. There Tm is trivalent, with its 4f electrons held in the core, so their levels are left out of the gap.", "check_against_measurements": "This method missed its check: for six elements, differences between mean shifts were 0.32 V off, where 0.25 was allowed and predicting no change gives 0.44. That supports a large change's direction, and not its size. The other quantities are unchecked. No measured shift was compared for Sn. No measured shift was compared for Tm.", "limits": "There is no silicon channel, gate metal or fixed charge, and the layer was put at the interface by hand. The potentials have no explicit long-range electrostatics. PET-MAD's energies favour large dipoles more than r²SCAN's do, so it probably exaggerates differences between layers. The slab's free faces can set its gap. The melt's height is fixed by an assumed volume for each oxide, which the added thickness mostly repeats.", "note": "This is one small glass. Its step scatters from glass to glass by 0.6 to 1.2 V, depending on the layer, so only the mean of many is a prediction. A state's shares are as our DFT code divides it among the atoms, and another division would give other shares.", "caution": "Some of these results are doubtful; see the notes after them.", "zero_of_the_shifts": "The blank only adds HfO₂ to HfO₂, which should shift nothing, yet its vacuum step lies 0.26 ± 0.05 V from that of the stack with no layer, for an unknown cause. So the zero of these shifts is unsure by about that much, and those from the blank were mostly more negative than the measured ones. This layer's mean shift is negative from the blank and positive from the stack with no layer, so the calculation doesn't show which way it moves a threshold.", "threshold_shift_of_all_cells_V": {"mean": -0.07, "standard_error": 0.075, "cells": 117, "mean_from_the_stack_with_no_layer": 0.19}, "r2SCAN": {"vacuum_step_hafnia_less_silica_eV": -1.124, "slab_gap_eV": 2.766, "highest_filled_state_shares": {"Si": 0.01, "O": 0.96, "Hf": 0.03, "Sn": 0.01, "Tm": 0.0}, "lowest_empty_state_shares": {"Si": 0.05, "O": 0.54, "Hf": 0.02, "Sn": 0.39, "Tm": 0.0}, "threshold_shift_V": 0.503, "largest_force_left_eV_per_angstrom": 0.174, "dopants": {"Sn": {"effective_coordination_number": 4.95, "oxygen_bond_angstrom": 2.011, "share_of_its_oxygens_on_Si": 0.43, "share_of_its_oxygens_on_Hf": 0.57}, "Tm": {"effective_coordination_number": 5.63, "oxygen_bond_angstrom": 2.254, "share_of_its_oxygens_on_Si": 0.4, "share_of_its_oxygens_on_Hf": 0.8}}, "Si_O_Si_bridges": 39, "oxygens_on_one_Si": 18, "O_O_bonds": 0}, "structure_from_the_learned_potentials": {"cell_angstrom": [10.5, 10.5, 30.0], "elements": "Si O O Si Si O O O O Si O O O Si O Si O Si O O O O Si O Si Si Si Si O O Si O O O Si Si Si Si O O O O Si O O O Si O O O O O O O O Si O O O O O O O O O Si O Si O Si O Si O O O Hf O O Hf O Hf Hf Hf O O Hf Hf O Hf O O O Hf O Hf O O O O O Hf Hf O O Hf O Hf O O O O O O Hf Hf O O Hf O O O O O Hf O Hf O O O Hf O Hf O O O Hf Hf O O Hf O O O O Sn O Sn O O O Sn Sn O O O O O O Sn O O O Tm O Tm Sn O", "tags": "01111010111010101101110001110011001101001000010100111111110111100010000121221121212121122221121111212221221111211112212212112222221221121211212111111111111111111111111", "positions_angstrom": [[6.169, 8.598, 8.821], [1.68, 8.661, 14.022], [9.893, 3.156, 10.052], [9.896, 9.855, 11.239], [9.29, 5.952, 15.29], [3.147, 6.063, 7.062], [3.832, 5.928, 10.992], [7.966, 6.501, 6.319], [5.495, 8.663, 10.407], [5.451, 2.556, 16.238], [2.698, 1.808, 12.159], [3.481, 0.656, 8.482], [0.317, 6.12, 14.753], [1.668, 5.991, 7.752], [7.596, 0.497, 19.961], [1.436, 3.488, 6.453], [1.821, 7.362, 11.779], [2.023, 8.846, 12.432], [7.749, 8.847, 9.013], [3.076, 5.105, 13.342], [4.867, 1.316, 10.493], [0.98, 9.817, 11.599], [9.06, 3.06, 6.799], [9.16, 4.525, 7.443], [2.323, 1.757, 8.67], [0.059, 4.069, 11.237], [4.266, 5.059, 12.296], [2.228, 6.21, 10.742], [2.502, 4.258, 5.44], [5.231, 5.897, 5.662], [8.495, 7.589, 9.837], [2.114, 2.844, 14.525], [0.892, 1.212, 9.191], [1.892, 6.64, 9.232], [5.174, 9.295, 11.912], [1.497, 2.191, 13.21], [6.396, 6.218, 6.806], [9.607, 0.412, 13.921], [6.425, 4.864, 7.743], [9.197, 1.808, 7.832], [6.009, 0.133, 12.46], [5.918, 7.503, 7.662], [6.14, 3.351, 7.166], [2.119, 2.193, 7.117], [5.834, 2.175, 8.236], [2.93, 2.839, 9.732], [3.899, 4.96, 6.09], [5.627, 8.21, 13.041], [10.445, 3.09, 5.858], [4.702, 3.563, 6.417], [6.821, 1.806, 16.773], [3.541, 9.403, 12.107], [9.562, 5.242, 11.603], [1.461, 4.804, 10.912], [5.619, 5.694, 13.109], [3.749, 2.372, 11.065], [4.609, 3.565, 11.766], [9.293, 0.509, 10.24], [7.493, 2.953, 6.284], [3.986, 7.09, 14.93], [7.48, 6.678, 10.763], [9.571, 8.358, 10.751], [0.613, 0.917, 13.666], [9.209, 6.753, 8.65], [0.376, 6.528, 6.832], [5.028, 0.92, 8.9], [9.055, 10.165, 12.606], [9.854, 1.72, 9.315], [5.696, 10.062, 8.4], [9.309, 6.097, 7.202], [1.32, 4.409, 7.813], [5.44, 7.092, 14.161], [7.364, 10.055, 22.742], [4.096, 6.607, 18.245], [2.11, 2.32, 24.508], [5.614, 3.691, 23.032], [9.126, 8.556, 20.982], [9.136, 4.791, 16.424], [3.866, 6.274, 24.135], [2.093, 8.751, 20.885], [2.114, 3.69, 23.035], [5.819, 10.01, 19.203], [9.113, 8.941, 23.035], [3.864, 9.131, 19.067], [5.617, 5.129, 24.559], [7.3, 2.467, 20.361], [0.258, 7.068, 20.374], [7.363, 7.529, 22.551], [0.366, 6.276, 24.135], [0.361, 7.528, 22.551], [9.114, 7.571, 24.508], [0.116, 0.54, 19.719], [2.27, 5.848, 14.981], [5.616, 10.379, 24.558], [2.216, 5.297, 18.29], [5.475, 2.421, 14.594], [5.562, 6.215, 20.314], [5.278, 1.357, 19.599], [2.111, 7.569, 24.51], [9.184, 3.26, 20.823], [2.113, 8.94, 23.036], [7.366, 6.276, 24.134], [3.859, 7.528, 22.552], [8.444, 1.542, 14.353], [0.364, 1.027, 24.133], [0.364, 10.054, 22.745], [1.875, 9.918, 19.197], [5.65, 8.79, 20.872], [0.203, 8.496, 18.938], [6.445, 7.284, 15.378], [0.36, 2.278, 22.549], [0.249, 5.575, 18.813], [2.059, 9.643, 17.186], [8.897, 4.709, 18.389], [7.314, 7.162, 20.512], [9.114, 10.379, 24.558], [3.858, 2.278, 22.549], [8.862, 1.409, 16.65], [0.366, 4.805, 22.746], [2.115, 10.378, 24.559], [2.018, 3.51, 20.952], [5.611, 2.321, 24.504], [1.442, 3.286, 18.35], [3.88, 7.488, 20.368], [2.117, 5.128, 24.56], [3.864, 1.027, 24.133], [9.111, 2.321, 24.504], [3.864, 4.804, 22.745], [5.612, 7.57, 24.507], [9.114, 3.692, 23.033], [8.638, 10.101, 17.488], [7.365, 1.027, 24.131], [3.863, 10.054, 22.745], [9.185, 2.645, 18.352], [2.474, 1.212, 19.799], [5.614, 8.942, 23.034], [3.833, 2.621, 20.371], [7.36, 2.28, 22.548], [7.478, 8.54, 19.028], [0.508, 2.509, 20.008], [9.115, 5.129, 24.558], [2.218, 6.345, 20.152], [7.365, 4.806, 22.743], [2.543, 4.514, 16.412], [6.714, 1.823, 13.222], [7.37, 3.344, 12.171], [7.411, 8.051, 16.949], [5.629, 3.412, 21.032], [8.914, 6.044, 20.286], [5.774, 9.215, 17.273], [2.103, 2.501, 16.491], [5.537, 5.108, 18.394], [1.966, 6.969, 16.76], [7.082, 3.978, 19.051], [7.249, 6.257, 18.037], [4.005, 1.882, 16.755], [5.484, 4.137, 16.652], [8.256, 5.772, 14.086], [7.731, 5.309, 12.246], [9.595, 10.026, 15.241], [9.149, 7.412, 16.149], [0.386, 3.112, 12.489], [0.594, 8.639, 15.859], [3.864, 4.145, 19.043], [3.76, 8.287, 16.905], [9.11, 9.796, 19.402], [0.332, 1.628, 16.456]]}, "structure_after_r2SCAN": {"cell_angstrom": [10.5, 10.5, 30.0], "elements": "Si O O Si Si O O O O Si O O O Si O Si O Si O O O O Si O Si Si Si Si O O Si O O O Si Si Si Si O O O O Si O O O Si O O O O O O O O Si O O O O O O O O O Si O Si O Si O Si O O O Hf O O Hf O Hf Hf Hf O O Hf Hf O Hf O O O Hf O Hf O O O O O Hf Hf O O Hf O Hf O O O O O O Hf Hf O O Hf O O O O O Hf O Hf O O O Hf O Hf O O O Hf Hf O O Hf O O O O Sn O Sn O O O Sn Sn O O O O O O Sn O O O Tm O Tm Sn O", "tags": "01111010111010101101110001110011001101001000010100111111110111100010000121221121212121122221121111212221221111211112212212112222221221121211212111111111111111111111111", "positions_angstrom": [[6.169, 8.598, 8.821], [1.588, 8.549, 13.992], [9.843, 3.11, 10.118], [9.944, 9.747, 11.144], [9.1, 5.993, 15.052], [3.147, 6.063, 7.062], [3.799, 5.772, 10.95], [7.966, 6.501, 6.319], [5.46, 8.601, 10.363], [5.435, 2.614, 15.976], [2.561, 1.653, 11.861], [3.481, 0.656, 8.482], [0.083, 6.128, 14.455], [1.668, 5.991, 7.752], [7.533, 0.47, 19.678], [1.436, 3.488, 6.453], [1.854, 7.187, 11.866], [2.024, 8.728, 12.418], [7.749, 8.847, 9.013], [2.946, 4.892, 13.27], [4.893, 1.288, 10.484], [1.038, 9.653, 11.491], [9.06, 3.06, 6.799], [9.16, 4.525, 7.443], [2.323, 1.757, 8.67], [0.031, 4.049, 11.269], [4.176, 4.915, 12.28], [2.215, 6.115, 10.71], [2.502, 4.258, 5.44], [5.231, 5.897, 5.662], [8.48, 7.578, 9.8], [2.396, 2.321, 14.296], [0.892, 1.212, 9.191], [1.892, 6.64, 9.232], [5.201, 9.193, 11.884], [1.496, 2.045, 13.036], [6.396, 6.218, 6.806], [9.494, 0.364, 13.672], [6.425, 4.864, 7.743], [9.197, 1.808, 7.832], [5.993, 0.052, 12.391], [5.918, 7.503, 7.662], [6.14, 3.351, 7.166], [2.119, 2.193, 7.117], [5.834, 2.175, 8.236], [3.002, 2.879, 9.636], [3.899, 4.96, 6.09], [5.824, 8.112, 12.947], [10.445, 3.09, 5.858], [4.702, 3.563, 6.417], [6.832, 1.901, 16.482], [3.573, 9.233, 12.169], [9.538, 5.222, 11.648], [1.397, 4.742, 10.793], [5.51, 5.592, 13.03], [3.72, 2.314, 10.98], [4.563, 3.427, 11.788], [9.343, 0.452, 10.204], [7.493, 2.953, 6.284], [3.836, 7.164, 14.514], [7.431, 6.665, 10.663], [9.644, 8.255, 10.651], [0.473, 0.843, 13.306], [9.209, 6.753, 8.65], [0.376, 6.528, 6.832], [5.028, 0.92, 8.9], [9.009, 9.928, 12.467], [9.854, 1.72, 9.315], [5.696, 10.062, 8.4], [9.309, 6.097, 7.202], [1.32, 4.409, 7.813], [5.38, 6.996, 14.005], [7.285, 9.96, 22.393], [4.06, 6.613, 17.879], [2.032, 2.224, 24.158], [5.536, 3.596, 22.683], [9.085, 8.498, 20.625], [8.951, 4.804, 16.144], [3.787, 6.179, 23.786], [1.99, 8.67, 20.538], [2.035, 3.594, 22.685], [5.739, 10.007, 18.928], [9.035, 8.846, 22.686], [3.81, 9.091, 18.754], [5.538, 5.034, 24.209], [7.192, 2.428, 20.04], [0.231, 7.048, 20.002], [7.284, 7.434, 22.201], [0.287, 6.181, 23.786], [0.282, 7.433, 22.201], [9.035, 7.475, 24.159], [0.082, 0.51, 19.45], [2.051, 6.069, 14.595], [5.537, 10.284, 24.208], [2.157, 5.306, 17.882], [5.41, 2.418, 14.346], [5.49, 6.171, 19.986], [5.235, 1.351, 19.312], [2.032, 7.474, 24.161], [9.1, 3.226, 20.492], [2.034, 8.845, 22.687], [7.287, 6.181, 23.785], [3.78, 7.433, 22.202], [8.371, 1.539, 14.017], [0.286, 0.931, 23.783], [0.285, 9.958, 22.395], [1.851, 9.91, 18.9], [5.585, 8.726, 20.547], [0.156, 8.496, 18.531], [6.09, 7.159, 15.436], [0.282, 2.182, 22.199], [0.198, 5.59, 18.422], [2.058, 9.733, 16.902], [8.844, 4.686, 18.12], [7.26, 7.099, 20.151], [9.035, 10.284, 24.209], [3.779, 2.182, 22.2], [8.84, 1.429, 16.347], [0.287, 4.71, 22.396], [2.036, 10.283, 24.21], [1.945, 3.484, 20.611], [5.533, 2.226, 24.154], [1.445, 3.276, 18.039], [3.825, 7.426, 20.019], [2.038, 5.033, 24.21], [3.786, 0.932, 23.784], [9.033, 2.226, 24.155], [3.786, 4.709, 22.395], [5.533, 7.475, 24.157], [9.036, 3.596, 22.683], [8.663, 10.14, 17.238], [7.286, 0.932, 23.782], [3.785, 9.958, 22.396], [9.217, 2.641, 18.064], [2.433, 1.191, 19.473], [5.535, 8.846, 22.684], [3.749, 2.639, 19.999], [7.281, 2.185, 22.198], [7.401, 8.564, 18.736], [0.429, 2.48, 19.678], [9.037, 5.034, 24.209], [2.164, 6.302, 19.773], [7.286, 4.711, 22.393], [2.246, 4.566, 15.947], [6.622, 1.828, 12.976], [7.298, 3.346, 11.935], [7.292, 8.054, 16.738], [5.538, 3.406, 20.681], [8.891, 6.005, 19.979], [5.734, 9.325, 16.973], [2.1, 2.518, 16.206], [5.494, 5.106, 18.058], [1.899, 7.025, 16.472], [7.018, 3.923, 18.7], [7.211, 6.278, 17.866], [4.022, 1.994, 16.591], [5.47, 4.221, 16.286], [7.969, 5.942, 13.911], [7.651, 5.29, 12.087], [9.516, 10.098, 15.056], [8.991, 7.449, 15.91], [0.47, 3.198, 12.561], [0.435, 8.709, 15.875], [3.81, 4.161, 18.665], [3.75, 8.313, 16.526], [9.064, 9.804, 19.128], [0.271, 1.765, 16.061]]}, "notes_on_the_results": {"known_limit": "Where our DFT code holds a lanthanide's 4f shell in the core, it uses pslibrary's PAW files with an added f projector. That projector was set by agreement with VASP, so a repeat in VASP isn't wholly independent. "}, "run_times": ["melt and quench of 2 cells with the learned potential PET-MAD, 64 runs (167 atoms): 2,134 to 5,450 s each on 4 vCPUs (AMD EPYC, Intel Xeon).", "r²SCAN relaxation in our DFT code, 127 runs (167 atoms): 148 to 1,973 s each on 16 vCPUs (AMD EPYC, Intel Xeon).", "HSE06 single point in our DFT code, 4 runs (167 atoms): 492 to 807 s each on 16 vCPUs (AMD EPYC)."]}